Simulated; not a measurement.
{"formula": "VRuRhIr", "space_group": "Pmmm", "property": "electric field gradients and quadrupole couplings", "method": {"name": "r²SCAN", "program": "dft", "known_error": "These runs use's own PAW data, which differ from the ground state's."}, "notes": ["The gradients are for atoms at rest. Vzz is the tensor's principal value of largest size. A coupling is the size of eQVzz/h, for the isotope's tabulated quadrupole moment Q (Stone, IAEA, INDC(NDS)-0833, 2021).", "Spin–orbit coupling is left out, which can move the gradients at and beside Ir. In our tests it moved some heavy elements' by next to nothing, and Bi's in Bi₂Se₃ by over half."], "caution": "Some of these results are doubtful; see the notes after them.", "values": {"sites": {"V": {"Vzz_1e21_V_per_m2": -0.58, "asymmetry": 0.14, "isotope": "51V", "quadrupole_coupling_size_MHz": 0.724, "highest_NQR_line_MHz": 0.155}, "Ru": {"Vzz_1e21_V_per_m2": 1.25, "asymmetry": 0.91, "isotope": "101Ru", "quadrupole_coupling_size_MHz": 13.9, "highest_NQR_line_MHz": 3.73}, "Rh": {"Vzz_1e21_V_per_m2": -1.69, "asymmetry": 0.67}, "Ir": {"Vzz_1e21_V_per_m2": -3.32, "asymmetry": 0.13, "Vzz_axis": "along b", "isotope": "191Ir", "quadrupole_coupling_size_MHz": 65.4, "highest_NQR_line_MHz": 32.8}}}, "structure": {"cell": {"a": 3.775, "b": 3.784, "c": 3.794}, "sites": [["V", "1a", 0, 0, 0], ["Ru", "1f", 0.5, 0.5, 0], ["Rh", "1g", 0, 0.5, 0.5], ["Ir", "1d", 0.5, 0, 0.5]], "relaxed_in": "r²SCAN", "starting_structure": "a calculated one from the Alexandria database"}, "ground_state": {"method": "r²SCAN", "program": "dft", "energy_above_hull_meV_per_atom": 15, "magnetic_order": "none"}, "notes_on_the_results": {"notes": ["By Löwdin's projections in the DFT code, Ir's d orbitals hold 7.87 electrons, and dxy + dx²−y² − (dxz + dyz)/2 − dz² is +0.03, with z along the axis of Vzz. These counts move charge from anions to cations, so they compare only between sites with like neighbours, and to about 0.03 electron. A positive imbalance makes Vzz more positive, but uneven p orbitals, which aren't counted, often outweigh it.", "The gradient at Ir is less sure than the known error says.", "At V, Ru and Rh, a coarser mesh of k-points may change the gradient by up to a quarter, or by 0.04 × 10²¹ V/m² where it is small.", "Where the asymmetry is near 1, Vzz's sign and axis say little."]}, "run_times": {"this_property": ["r²SCAN single point with electric field gradients (4 atoms, 18,522 k-points): 2.4 min on 4 vCPUs (Intel Xeon).", "r²SCAN single point with electric field gradients on a coarser k-mesh as a check (4 atoms, 6,750 k-points): 36 s on 4 vCPUs (Intel Xeon).", "r²SCAN single point (4 atoms, 3,920 k-points): 45 s on 4 vCPUs (AMD EPYC).", "Together these used 15 vCPU-minutes."]}}